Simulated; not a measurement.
{"film": "amorphous In–Ga–Zn oxide (In:Ga:Zn = 2:1:3)", "defect": "one added H", "method": "Plane-wave PAW DFT in VASP 6.6.1, with the potentials In_d, Ga_d_GW, Zn, O and H, at 450 eV, in a periodic amorphous cell of about 72 metal atoms, made self-consistent at the one k-point (¼, ¼, ¼). Each run begins with a rough one in PBEsol, which in a charged cell gives a BRMIX warning, as it starts from neutral atoms. Every run is a single point at a structure that r²SCAN relaxed in our DFT code, in a cell that a learned potential had quenched. A defect's structure is a minimum from a search about one site. It needn't be the lowest there, nor its charge the stable one. The cell has one defect for about 100 O, and a uniform background cancels any charge. Its O are matched to the perfect film's by the least movement, which also names any vacant site, and a distance from the defect is from the nearest of that site and its H. r²SCAN and LAK are meta-GGAs, and HSE06 is a screened hybrid. A quadrupole coupling, as NMR sees it, is C_Q = eQV_zz/h, where V_zz is the largest principal value in size of the electric field gradient at the nucleus, with the atoms at rest and no spin. η is that tensor's asymmetry, from 0 to 1, and near 1 the sign of C_Q means little. Q is 2.85783 for ²H, −25.58 for ¹⁷O, 772 for ¹¹⁵In, 107 for ⁷¹Ga and 122 for ⁶⁷Zn, in mb (Pyykkö, Mol. Phys. 116, 1328, 2018), the last good to 8%. The cores are frozen, so their polarisation is left out. The atoms described are any H, any hydroxyl's O, the nearest metal to any H on metal and, where electrons are trapped, the nearby metal or pair of metals whose spheres gain most s electrons in r²SCAN. Beside an H, those must also match the metals that hold the electrons in our DFT code. If that leaves no O or no metal, the most changed one is added, which is that within 4 Å whose 1s level the defect moves most, up or down. In, Ga and Zn count as bonded to O within 2.65, 2.35 and 2.5 Å, and to H within 2.45, 2.2 and 2.25, and H to O within 1.3.", "film's_making": "The film is modelled by 7 cubic, periodic and stoichiometric cells of 162 atoms, with no surface and no hydrogen of their own. A learned potential cooled each from a melt, at 10 K/ps from 1,900 to 700 K, at no pressure. 3 more of this film's cells were dropped for beginning to crystallise. r²SCAN relaxed the cells to zero pressure, though a cube keeps a shear stress of about 1 GPa, and aged them: it put a vacancy (neutral, and +2) or a proton at each O, or a hydride beside each metal atom, relaxed, undid that and relaxed again, and kept any form that was over 0.04 eV lower with no O–O or metal–metal bond. A wider search can still find lower ones. A sputtered or ALD film isn't made so, and its structure may differ.", "known_errors": "Against PySCF's r²SCAN with all electrons in 11 small molecules, the gradients at In, Ga and Zn were on average 10 to 12% too small with the usual potentials, and 2 to 4% with semicore ones, which free the next s and p shells. With either they were about 4% too small at O, and 3% too large at H. In four cells of amorphous InGaZnO₄, semicore potentials raised In's by 10%, Ga's by 9% and Zn's by 4%. No value here is corrected for that. In five defects' cells with the usual potentials, a cutoff of 600 eV or four k-points moved an element's in r²SCAN by under 1% on average. No larger cell was tried, and no second code has repeated a film.", "lab_check": "Against seven measured couplings of Zn, Ga and O in crystalline oxides and hydroxides, r²SCAN's median miss was 20%, which misses our bar of 15%, LAK's 20% and HSE06's 18%. r²SCAN's were 20 to 26% too small at three Ga, 43% at the one Zn, and up to 17% too large at three O. With semicore potentials, which we tried afterwards, its median miss was 18%. We found none at In or H, or in a film.", "series": "Quadrupole couplings: added H atoms in amorphous In–Ga–Zn oxide (In:Ga:Zn = 2:1:3)", "cell": {"name": "cell 7, site 161", "atoms_with_no_defect": "In24 Ga12 Zn36 O90", "side_Å": 12.76, "film's_density_g/cm³": 6.06}, "charge": "−1", "hydrogen_is": "a hydroxyl", "atoms_within_4_Å_of_the_defect_or_described_below,_by_their_numbers_in_this_cell,_xyz_in_Å": "H 162: 0.00 0.00 0.00; O 113: -0.38 0.88 -0.19; O 94: 0.93 -1.66 -0.52; Zn 36: -1.43 0.70 -1.90; O 150: -0.13 -0.07 2.47; In 20: 1.31 2.07 -1.05; Zn 43: 0.42 -1.36 -2.32; O 96: 2.48 1.19 0.42; Zn 63: 0.25 -1.88 2.08; In 0: -1.58 1.41 2.21; O 103: -2.30 -1.17 -1.68; In 9: 1.74 0.90 2.46; In 11: 2.96 -1.05 0.20; O 137: -0.29 0.17 -3.35; O 97: -2.82 -0.22 1.84; O 161: 2.26 -1.35 2.19; O 98: -2.96 1.50 -1.15; In 21: -3.54 -0.23 -0.07; Zn 44: 0.35 -3.53 -0.28; O 149: 0.44 2.60 2.44; O 87: -1.91 3.24 1.12; Zn 47: 0.88 1.70 -3.79", "about_this_form": ["A wider search in r²SCAN has since found a lower form at this site and charge.", "Its H is bonded as at charge +1, and metals nearby trap the two further electrons. Except in Ga-rich films with no In, such forms nearly always lie over their site's form at +1 in HSE06, even with the Fermi level at the conduction edge.", "The film doesn't go back once this defect is undone, so its changes include a lasting rearrangement."], "nuclei": [{"nucleus": "²H of atom 162", "is": "a hydroxyl's H", "neighbours_(and_how_many_O_each_metal_has)": "nearest O at 0.977 and 1.97 Å; its O has Zn at 2.01 Å (4 O), In at 2.24 Å (4 O)", "C_Q_MHz": {"r²SCAN": 0.26, "LAK": 0.26, "HSE06": 0.262}, "η": {"r²SCAN": 0.02, "LAK": 0.02, "HSE06": 0.02}}, {"nucleus": "¹⁷O of atom 113", "is": "a hydroxyl's O", "neighbours_(and_how_many_O_each_metal_has)": "Zn at 2.01 Å (4 O), In at 2.24 Å (4 O); H at 0.977 Å", "from_the_defect_Å": 0.98, "in_the_perfect_film": "Zn at 2.00 Å (4 O), In at 2.07 Å (6 O), Zn at 2.10 Å (4 O), In at 2.19 Å (5 O)", "moved_from_there_Å": 2.1, "in_the_perfect_film_in_r²SCAN": {"C_Q_MHz": -3.07, "η": 0.85}, "C_Q_MHz": {"r²SCAN": -5.6, "LAK": -5.93, "HSE06": -5.64}, "η": {"r²SCAN": 0.04, "LAK": 0.04, "HSE06": 0.05}}, {"nucleus": "¹¹⁵In of atom 20", "is": "a metal with a share of the trapped electrons", "neighbours": "O at 2.07, 2.24, 2.24 and 2.61 Å; nearest metal Zn at 2.80 Å", "from_the_defect_Å": 2.66, "in_the_perfect_film": "O at 2.07, 2.13, 2.21, 2.22, 2.28 and 2.34 Å; nearest metal In at 2.93 Å", "moved_from_there_Å": 1.46, "s_electrons_gained_in_r²SCAN": 0.21, "in_the_perfect_film_in_r²SCAN": {"C_Q_MHz": 208, "η": 0.97}, "C_Q_MHz": {"r²SCAN": -383, "LAK": -397, "HSE06": -407}, "η": {"r²SCAN": 0.13, "LAK": 0.12, "HSE06": 0.13}}, {"nucleus": "⁶⁷Zn of atom 47", "is": "a metal with a share of the trapped electrons", "neighbours": "O at 1.92, 1.97 and 1.97 Å; nearest metal In at 2.80 Å", "from_the_defect_Å": 4.25, "in_the_perfect_film": "O at 1.92, 1.98, 2.01 and 2.10 Å; nearest metal Zn at 2.88 Å", "moved_from_there_Å": 0.12, "s_electrons_gained_in_r²SCAN": 0.05, "in_the_perfect_film_in_r²SCAN": {"C_Q_MHz": 29.0, "η": 0.57}, "C_Q_MHz": {"r²SCAN": 27.9, "LAK": 27.5, "HSE06": 27.5}, "η": {"r²SCAN": 0.39, "LAK": 0.41, "HSE06": 0.43}}], "other_atoms_within_4_Å": {"columns": "the atom (and its neighbours), its distance from the defect in Å, C_Q in MHz in the perfect film in r²SCAN, the same here in r²SCAN, LAK and HSE06, and η here in r²SCAN", "rows": ["O 94 (InZn2, was InZn3) 1.97 3.74 3.67 3.45 3.79 0.17", "Zn 36 (4 O) 2.47 49.2 -30.6 -30.8 -32.3 0.70", "O 150 (In2GaZn, was In3Zn) 2.48 -1.86 -1.66 -1.60 -1.66 0.54", "Zn 43 (3 O, was 4 O) 2.73 32.8 50.2 51.2 51.0 0.32", "O 96 (In4) 2.79 2.01 2.42 2.27 2.52 0.54", "Zn 63 (4 O, was 5 O) 2.82 -16.1 -24.0 -24.3 -25.4 0.42", "In 0 (6 O, was 5 O) 3.06 103 292 289 305 0.36", "O 103 (InGaZn2, was InGaZn3) 3.08 -1.07 2.37 2.25 2.50 0.45", "In 9 (6 O) 3.15 -158 126 125 132 0.66", "In 11 (6 O) 3.15 170 151 149 157 0.53", "O 137 (Zn4) 3.36 1.65 1.38 1.43 1.44 0.72", "O 97 (In3) 3.38 3.49 4.52 4.26 4.67 0.47", "O 161 (In2Zn2) 3.42 -2.86 -3.61 -3.46 -3.75 0.52", "O 98 (InGaZn) 3.51 5.33 5.09 4.82 5.24 0.41", "In 21 (5 O, was 6 O) 3.55 213 -222 -219 -234 0.90", "Zn 44 (4 O) 3.55 24.2 13.5 13.7 13.8 0.42", "O 149 (In3Zn) 3.59 4.22 2.26 2.03 2.41 0.41", "O 87 (In2Ga, was In3Ga) 3.93 1.79 4.52 4.22 4.76 0.04"]}, "run_times": ["r²SCAN ground state, with core levels and field gradients, in VASP, 2 runs (162 to 163 atoms): 465 to 655 s each on 16 vCPUs (Intel Xeon).", "LAK ground state, with core levels and field gradients, in VASP (163 atoms): 654 s on 16 vCPUs (Intel Xeon).", "HSE06 ground state, with core levels and field gradients, in VASP (163 atoms): 3,102 s on 16 vCPUs (AMD EPYC)."]}